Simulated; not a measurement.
{"formula": "C18H14N2O2", "space_group": "P-1", "property": "relaxed structure and formation energy", "method": {"name": "r²SCAN+rVV10", "program": "dft", "known_error": "On molecular and organic crystals with hydrogen in our tests, none with a Hubbard U, it put 14 formation energies 0.1 eV per atom below their measured enthalpies, and made volumes 5% too small, on average. Its competing phases and elements may have used any of our builds. Put on one zero, their energies agreed within 0.13 meV per atom in nine of ten, but about one magnetic run in fifty ended in another state."}, "notes": ["The hull is built from a list of measured and predicted phases of these elements, in the same method. Most of those were relaxed by a learned potential and then loosely by DFT, which in a few left the potential's cell as it was.", "The formation energy leaves out zero-point energy, which matters with so much hydrogen, and in our tests those of compounds rich in N–H bonds lay 0.06 to 0.19 eV per atom below their measured enthalpies.", "The cohesive energy is relative to free atoms, and not to free molecules.", "An organic compound can lie far above the hull and still keep, since its bonds change only over high barriers.", "The groups are judged by their atoms' distances, and leave out bonds to metals.", "A label such as C1 counts that element's sites, in the structure's order.", "The formation energy is relative to graphite, H₂ molecules, O₂ molecules and N₂ molecules.", "Our list of phases has no other structure of this formula, so none was compared.", "In a crystal of molecules, the gap in r²SCAN+rVV10 was typically 35 to 45% narrower than by G₀W₀ in our tests."], "structure": {"cell": {"a": 5.425, "b": 8.504, "c": 14.934, "alpha": 84.85, "beta": 86.51, "gamma": 74.69}, "sites": [["C", "2i", 0.0318, 0.3809, 0.3884], ["C", "2i", 0.0547, 0.8609, 0.2786], ["C", "2i", 0.0649, 0.1118, 0.3415], ["C", "2i", 0.07, 0.1812, 0.0871], ["C", "2i", 0.109, 0.6808, 0.1632], ["C", "2i", 0.1545, 0.2525, 0.3372], ["C", "2i", 0.1427, 0.9017, 0.6006], ["C", "2i", 0.1701, 0.1808, 0.013], ["C", "2i", 0.1628, 0.0839, 0.7902], ["C", "2i", 0.1795, 0.6296, 0.5559], ["C", "2i", 0.224, 0.713, 0.2381], ["C", "2i", 0.2188, 0.5471, 0.1146], ["C", "2i", 0.2281, 0.0565, 0.5935], ["C", "2i", 0.2639, 0.7711, 0.5504], ["C", "2i", 0.2921, 0.1907, 0.924], ["C", "2i", 0.4552, 0.613, 0.2656], ["C", "2i", 0.4518, 0.4451, 0.1433], ["C", "2i", 0.4299, 0.5227, 0.7828], ["H", "2i", -0.0199, 0.1828, 0.1526], ["H", "2i", 0.0989, 0.4907, 0.3839], ["H", "2i", 0.1288, 0.5211, 0.057], ["H", "2i", 0.2308, 0.1053, 0.5233], ["H", "2i", 0.2745, 0.5292, 0.5158], ["H", "2i", 0.3195, 0.2593, 0.2937], ["H", "2i", 0.2502, 0.6037, 0.7611], ["H", "2i", 0.3291, 0.9955, 0.2474], ["H", "2i", 0.3683, 0.2986, 0.9156], ["H", "2i", 0.4209, 0.0341, 0.6188], ["H", "2i", 0.4248, 0.7813, 0.5055], ["H", "2i", 0.4524, 0.083, 0.9151], ["H", "2i", 0.4606, 0.6626, 0.8923], ["H", "2i", 0.4548, 0.362, 0.6762], ["O", "2i", 0.0557, 0.1876, 0.6383], ["O", "2i", 0.3426, 0.9617, 0.7893], ["N", "2i", 0.1203, 0.1981, 0.8519], ["N", "2i", 0.185, 0.9817, 0.2913]], "relaxed_in": "r²SCAN+rVV10", "before_relaxation": {"source": "a measured one from the Crystallography Open Database", "space_group": "P-1", "cell": {"a": 5.557, "b": 8.54, "c": 15.454, "alpha": 85.88, "beta": 86.81, "gamma": 74.13}, "sites": [["C", "2i", 0.0198, 0.3751, 0.3894], ["C", "2i", 0.0434, 0.8594, 0.2773], ["C", "2i", 0.0492, 0.1119, 0.3391], ["C", "2i", 0.0817, 0.1712, 0.074], ["C", "2i", 0.1078, 0.6776, 0.1656], ["C", "2i", 0.1337, 0.251, 0.3368], ["C", "2i", 0.1448, 0.904, 0.6033], ["C", "2i", 0.1703, 0.1813, 0.0045], ["C", "2i", 0.1709, 0.0916, 0.788], ["C", "2i", 0.1781, 0.6371, 0.5553], ["C", "2i", 0.2141, 0.7118, 0.2385], ["C", "2i", 0.2189, 0.5447, 0.119], ["C", "2i", 0.2244, 0.0581, 0.5973], ["C", "2i", 0.2576, 0.7769, 0.5515], ["C", "2i", 0.2853, 0.2002, 0.919], ["C", "2i", 0.4381, 0.6123, 0.2658], ["C", "2i", 0.4441, 0.4443, 0.1477], ["C", "2i", 0.4467, 0.5227, 0.7806], ["H", "2i", 0.0109, 0.1632, 0.1295], ["H", "2i", 0.0767, 0.4681, 0.3877], ["H", "2i", 0.1462, 0.5227, 0.0701], ["H", "2i", 0.2402, 0.0929, 0.5365], ["H", "2i", 0.2575, 0.5517, 0.5208], ["H", "2i", 0.2673, 0.26, 0.2996], ["H", "2i", 0.2944, 0.5915, 0.7631], ["H", "2i", 0.2953, 0.9869, 0.256], ["H", "2i", 0.3359, 0.3006, 0.9149], ["H", "2i", 0.388, 0.0365, 0.6218], ["H", "2i", 0.3894, 0.7858, 0.5135], ["H", "2i", 0.4349, 0.1106, 0.9121], ["H", "2i", 0.4767, 0.6477, 0.8823], ["H", "2i", 0.4887, 0.3651, 0.6856], ["O", "2i", 0.0534, 0.1881, 0.6413], ["O", "2i", 0.3529, 0.9742, 0.7858], ["N", "2i", 0.1205, 0.2037, 0.849], ["N", "2i", 0.1584, 0.9871, 0.2849]]}}, "values": {"formation_energy_eV_per_atom": -0.031, "energy_above_hull_meV_per_atom": 267, "cohesive_energy_eV_per_atom": 5.22, "band_gap_eV": 2.65, "gap_is_direct": false, "least_direct_gap_eV": 2.77, "density_g_per_cm3": 1.46, "volume_Å3_per_atom": 9.18, "magnetic_order": "none", "covalent_groups_of_non_metals_per_formula_unit": {"C18H14N2O2": 1}, "dimensions_of_bonding": 0, "is_polar": false, "nearest_neighbours_Å": {"H–N": 1.01, "C–H": 1.07, "C–C": 1.2, "C–O": 1.22, "C–N": 1.36}, "neighbours": {"C1, C6, C10, C12, C14, C16, C17 and C18": "1 H at 1.08 to 1.09 Å and 2 C at 1.38 to 1.40 Å (C–C–C 117 to 122°)", "C2": "1 O at 1.42 Å, 1 N at 1.42 Å and 2 C at 1.50 and 1.56 Å", "C3 and C5": "1 N at 1.38 to 1.40 Å and 2 C at 1.38 to 1.40 Å", "C4": "1 H at 1.07 Å and 1 C at 1.20 Å", "C7 and C11": "3 C at 1.38 to 1.50 Å", "C8": "2 C at 1.20 and 1.45 Å (176° apart)", "C9": "1 O at 1.22 Å, 1 N at 1.36 Å (O–C–N 125°) and 1 C at 1.56 Å", "C13": "2 H at 1.09 and 1.10 Å (108° apart), 1 O at 1.44 Å and 1 C at 1.50 Å (O–C–C 114°)", "C15": "2 H at 1.09 and 1.10 Å (108° apart), 1 N at 1.45 Å and 1 C at 1.45 Å (N–C–C 113°)", "H1, H2, H3, H4, H5, H6, H7, H9, H10, H11, H12, H13 and H14": "1 C at 1.07 to 1.10 Å", "H8": "1 N at 1.01 Å, facing 1 O at 1.95 Å (N–H···O 156°)", "O1": "2 C at 1.42 and 1.44 Å (115° apart)", "O2": "1 C at 1.22 Å", "N1": "3 C (1 at 1.36, 1 at 1.40 and 1 at 1.45 Å)", "N2": "1 H at 1.01 Å and 2 C at 1.38 and 1.42 Å (C–N–C 119°)"}, "lowest_mixture_of_other_formulas": [{"formula": "C", "share_of_atoms": 0.472}, {"formula": "NH3·H2O", "space_group": "Pbca", "share_of_atoms": 0.389, "formation_energy_eV_per_atom": -0.675}, {"formula": "CH4", "space_group": "I-43m", "share_of_atoms": 0.139, "formation_energy_eV_per_atom": -0.258, "structure_is_from": "the Materials Project"}], "energy_above_that_mixture_meV_per_atom": 267}, "measured": ["Measured at an unlisted temperature: a = 5.557 Å, b = 8.540 Å, c = 15.454 Å, α = 85.88°, β = 86.81° and γ = 74.13° (Acta Crystallographica E, 2015; COD 2240870). The relaxed volume is 5.9% smaller. In the measured cell, the relaxed fractional coordinates put every atom but H within 0.23 Å of its measured place, and every H within 0.42 Å. A measured place of H is often rough, above all where it was found with X-rays, which hardly see H and put it too near the atom that it is bonded to."], "notes_on_the_results": {"notes": ["DFT reaches this structure both by itself and after a learned potential has taken the relaxation's first steps. No distortion of lower symmetry was looked for, except any that an order of spins or orbitals brings, so the crystal may be unstable against one.", "Its volume ends 6% smaller than in the measured structure from which it began. The calculation leaves out thermal and zero-point expansion.", "The strongest bonds, judged by their lengths, form separate C₁₈H₁₄O₂N₂ groups, and the shortest contact between those is H–O at 1.95 Å. Between atoms other than H it is O–N at 2.90 Å.", "No moments survive from a start with parallel spins.", "The band gap is indirect, from the zone-boundary point k = (0, 0, 0.5) to a point near k = (0.5, 0.28, −0.08). The least direct gap lies at a point near k = (−0.33, 0.06, 0.25). Here k is in the reciprocal axes of the conventional cell."]}, "run_times": {"relaxation_and_ground_state": ["The learned potential PET-MAD, first guess at the structure, which DFT may not use (72 atoms): 63 s on 4 vCPUs (AMD EPYC).", "r²SCAN+rVV10 single point, 2 runs (72 atoms, 16 k-points, spin-polarised): 28 to 54 s each on 16 vCPUs (Intel Xeon).", "r²SCAN+rVV10 relaxation, 4 runs (72 atoms): from 21 s (12 k-points, 8 steps) to 53 s (12 k-points, 13 steps) on 16 vCPUs (Intel Xeon), summing to 2.8 min.", "r²SCAN+rVV10 single point with band energies, 2 runs (72 atoms, 18 k-points): 37 s (bands at 71 k-points) and 72 s (bands at 45 k-points) on 16 vCPUs (Intel Xeon).", "Together these used 1.7 vCPU-hours."]}}